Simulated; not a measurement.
{"formula": "CsNaTiO3", "space_group": "Cmcm", "property": "point defect", "of": {"defect": "Na vacancy"}, "method": {"name": "DD-RSH-CAM supercell at one k-point, with the atoms held where r²SCAN left them after a search in PBEsol (or, for a state with two separate holes, where PBEsol+U then moved them), and corrected for its size", "program": "VASP 6.6.1, with our DFT code for the band gap and the permittivities, and pydefect 0.10.1 for the correction", "known_error": "This sort of defect wasn't checked systematically, but donors' levels deeper than 0.1 eV were 0.4 eV from measured ones on average, and anion vacancies' 0.2 eV. No level for a second hole on a separate O was checked against measurement."}, "notes": ["Charges from +1 to −1 were calculated, in a supercell of 72 atoms whose images lie 11.2 Å apart. There, at one mean-value k-point, away from Γ, VASP relaxed seven defect structures with PBEsol, and then, with r²SCAN, the best at each charge that the defect held. A relaxation stops, often at its first step in the second functional, once it is predicted to gain under 4 meV more in the first or 8 meV in the second, and that gain is counted. One that runs out of steps may have up to 50 meV left. The size correction (after Kumagai and Oba) uses a static permittivity of 7.4 to 16.1 by axis.", "VASP then ran DD-RSH-CAM on four of the defect's structures and on the perfect cell, with the atoms held. Those are the states that were stable in r²SCAN or might become so, and the hybrid hasn't tested any other charge. The valence-band top is the perfect cell's highest level, moved by r²SCAN's step from its k-point to the true top, and the gap of 7.2 eV is DD-RSH-CAM's by our DFT code. DD-RSH-CAM's share of exact exchange falls from 100% at short range to 29% at long range, which is the inverse of the crystal's electronic permittivity, and is half way between at 0.4 Å. Where a band edge is made of d levels whose shell isn't full, DD-RSH-CAM's gap can be far too wide: by 1 to 3 eV in the monoxides from MnO to NiO (Liu et al., 2020, J. Phys.: Condens. Matter 32, 015502). In our tests it is 0.7 eV too wide in TiO₂, whose shell is empty, and in LiCoO₂, whose cobalt has no moment, it is 6.5 eV where HSE06 gives 4.2.", "The remaining notes are on the crystal's structure and ground state.", "In a wide-gap oxide of Ti, V, Nb, Ta, Mo or W, the gap in r²SCAN is typically 0 to 15% below the measured edge of absorption, by our tests."], "structure": {"cell": {"a": 6.007, "b": 11.207, "c": 5.627}, "sites": [["Cs", "4c", 0, 0.2317, 0.25], ["Na", "4c", 0, 0.9265, 0.25], ["Ti", "4c", 0, 0.5484, 0.25], ["O", "4c", 0, 0.7045, 0.25], ["O", "8e", 0.2885, 0, 0]], "relaxed_in": "r²SCAN", "starting_structure": "a calculated one from the Materials Project"}, "values": {"host_band_gap_eV": 7.2, "stable_charges": [1, 0, -1], "further_charges_may_be_stable": true, "transition_levels": [{"charges": "+1/0", "above_valence_band_eV": 1.86, "below_conduction_band_eV": 5.34}, {"charges": "0/-1", "above_valence_band_eV": 2.13, "below_conduction_band_eV": 5.07}]}, "ground_state": {"method": "r²SCAN", "program": "our DFT code", "energy_above_hull_meV_per_atom": 0, "magnetic_order": "none"}, "notes_on_the_results": {"notes": ["At a charge of +1, DD-RSH-CAM was also run on a state with two holes on separate O atoms and parallel spins, which PBEsol and r²SCAN seldom keep. For its structure, VASP relaxed the state at a charge of 0 in PBEsol with a Hubbard U of 7 eV on O's 2p shell. It then started a second hole on each of two likely O atoms nearby, in turn, and kept the lowest result. The atoms' moves as that hole settled were added to the structure that the hybrid has at 0, and the atoms were held there. No energy here includes the U. With its holes 4.6 Å apart, and 2.4 and 2.6 Å from the defect, it lies 0.39 eV below the search's own state at a charge of +1, and so is the one that counts. The search's state has no spin, and holds both holes in an O–O bond of 1.51 Å, a peroxide. The search may have missed a peroxide on another pair of O atoms that is lower than either state. That would put the second hole's level further above the valence-band top, and could leave the charge between the two levels unstable. The separate holes were calculated on no other pair of O atoms, nor with opposed spins, so a state with two holes may lie lower than any here. Nor was a third hole started on a further O, which might add a level.", "As the Fermi level rises through the gap, the defect's charge goes from +1 to 0, then −1. (+1/0) lies 1.86 eV above the valence-band top and 5.34 eV below the conduction-band bottom. (0/−1) lies 2.13 eV above the valence-band top and 5.07 eV below the conduction-band bottom.", "Counting from the valence-band top, the study from r²SCAN's energies, in HSE06's gap of 5.2 eV, has (0/−1) at 1.15 eV. That puts (0/−1) 4.01 eV below HSE06's conduction-band bottom. That study's energy at a charge of 0 isn't plain r²SCAN's, whose self-interaction tends to spread a carrier. The trapped hole's energy is taken from its orbital, as calculated in the same structure without that carrier.", "At a charge of −1, its 5 nearest O (at first 2.38 to 2.49 Å away) move about 0.15 Å outwards. At a charge of 0, with one unpaired electron and 87% of the atoms' spin on two O, its 5 nearest O (at first 2.38 to 2.49 Å away) move about 0.15 Å outwards. At a charge of +1, with two unpaired electrons and 85% of the atoms' spin on three O, its 5 nearest O (at first 2.38 to 2.49 Å away) move by up to 0.2 Å outwards.", "With self-interaction taken out, the study in r²SCAN traps a hole 1.15 eV from the valence-band top, at a charge of 0. Methods can differ by half an eV or more on such a carrier, even on one structure.", "Except in the state with two separate holes, each charge's spin was chosen at a k-point that splits degenerate levels, and in PBEsol unless another came close there, so a higher one may be the true one.", "No opposite charge draws the last hole at a charge of +1, and the hybrid wasn't run on a hole that traps itself in the perfect crystal. So it may belong or pass to the host, and that charge may not be stable."]}, "run_times": {"this_property": ["Our DFT code, r²SCAN DFPT permittivity and Born charges with their ground state (12 atoms, 48 k-points, further k-points of its own for the field's response): 11 s on 16 vCPUs (AMD EPYC).", "Our DFT code, RPA@r²SCAN dielectric matrix at one q-point with its ground state (12 atoms, 4 k-points, 790 empty bands, 150 eV screening cutoff): 12 s on 16 vCPUs (Intel Xeon).", "Our DFT code, DD-RSH-CAM single point (12 atoms, 36 k-points): 27 s on 16 vCPUs (Intel Xeon).", "Our DFT code, DD-RSH-CAM's screened stand-in single point with band energies, 2 runs (12 atoms, 36 k-points, bands at 1 k-point): 37 to 55 s each on 16 vCPUs (Intel Xeon).", "Our DFT code, r²SCAN single point (12 atoms, 48 k-points): 11 s on 4 vCPUs (Intel Xeon).", "Our DFT code, HSE06 single point with band energies, 2 runs (12 atoms, 36 k-points, bands at 1 k-point): 20 s each on 16 vCPUs (AMD EPYC).", "Our DFT code, r²SCAN single point with band energies (12 atoms, 90 k-points, bands at 4 k-points): 15 s on 4 vCPUs (Intel Xeon).", "Our DFT code, r²SCAN DFPT Γ-point phonons, permittivity and Born charges with their ground state (12 atoms, 48 k-points, further k-points of its own for the field's response): 19 s on 16 vCPUs (AMD EPYC).", "pydefect, finite-size charge corrections, 14 runs: 2 to 3 s each on 4 vCPUs, summing to 32 s.", "Its runs, timed or not, include those on the perfect crystal, and the semilocal search for the defect's structures."]}}